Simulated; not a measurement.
{"property": "binding energies and charge levels of a defect pair", "host": "zircon, ZrSiO₄", "formula": "ZrSiO4", "space_group": "I4_1/amd", "defect": "La on a site of Zr next to P on a site of Si", "symbol": "La_Zr–P_Si", "method": "The defects' values and the gaps are calculated by DFT, and not measured. The main ones are the hybrid HSE06's, with PBE0's and r²SCAN's beside them where those were obtained. The program is the DFT code, a plane-wave PAW code, at 420 eV, with one mean-value k-point in each supercell. In every functional the cell is held at r²SCAN's lattice, and the host's sites and the distances between them are r²SCAN's. At each charge r²SCAN relaxed many starts in the small cell (sites, bonds made or broken, spins and random moves), and the best of those in the main cell. HSE06 then relaxed the best few at the charges that might be stable, with further starts where a carrier might settle on one atom. PBE0, whose gap is wider, relaxed HSE06's lowest states again. Charged cells have Kumagai and Oba's correction (Phys. Rev. B 89, 195205), by our own code, with the static permittivity. Band edges are the perfect crystal's in the same functional, a hybrid's from a coarse mesh plus r²SCAN's change to a fine one, and they aren't shifted to the measured gap. As a check of the size, r²SCAN's lowest structures were relaxed again in the large cell. There is no spin–orbit coupling, dispersion term or vibrational energy. Each run's spin is collinear and fixed. Open shells with no net spin were tried only on dangling bonds in a covalent crystal, or where some moments had turned over by themselves. Holes on separate anions were mostly tried only with parallel spins, so their net spin is undecided.", "known_error": "Against 60 measured levels of pairs, most of them in Si and none a deep one in an oxide, this method's HSE06 missed by 0.09 eV on average and by at most 0.42, so close levels or spins may be in the wrong order, and 14 of the 60 came out metastable or at or beyond a band's edge. Against 18 measured binding energies HSE06 missed by 0.21 eV on average and by at most 0.74, nearly always binding too strongly. Other functionals' values weren't checked against measurements. Levels in wide-gap oxides and nitrides are probably less sure, since they move with the share of exact exchange. The large cell moved about 95% of r²SCAN's levels and bindings by 0.09 eV or less, though it tends to move a layered host's further. Searching 61 defects again, with three times the random moves, found a lower state in HSE06 for 5 of them, by 0.2 to 0.5 eV, and at 7 of 183 stable charges.", "definitions": "The two parts are nearest neighbours of their kinds of site, and an interstitial lies beside its partner or on an atom beside it. A binding energy is the separate parts' energy less the pair's, so it's positive where they attract. At a fixed charge the parts share it in the cheapest way that their counted states allow, which may leave a hole (h⁺) or an electron (e⁻) to the crystal. At a given Fermi level each has its own stable charge, and electrons come and go at that level. A neutral defect is the lowest of its neutral state and its charged ones with their carriers given to the crystal, at the band's edge or self-trapped. Each charge has the lowest sites, shape and spin that were found for it, so a level may join states on unlike sites. Levels are thermodynamic. Stable charges, structures and unlabelled values are HSE06's. A level at or just beyond an edge is of a localised state, and may lie inside the real gap, above all where HSE06's is too narrow. Another functional's values are for the same charges, from its own valence band, and may lie outside its own gap. They're left out where no such state was obtained in it, or its lowest isn't counted. A state isn't counted if a carrier has over 30% of its weight spread on the far half of the atoms, so shallow, hydrogen-like levels are missing, and such a donor or acceptor shows as charged across the gap. Nor is one in which the host breaks down at an extreme charge, by joining its anions with more holes than the parts bring or by further atoms leaving their sites, though most that have a milder charge's shape do count, as do most pairs with v_O at +2. Such states weren't searched in full. A state's energy is its cell's less the perfect cell's, with its electrons exchanged at the valence band's top and no reservoir for its atoms. Its nearest atoms are in Å from its middle. An atom's moment is the spin in its share of the cell, which can be a neighbour's dangling bond's. A small v is a vacancy.", "notes_with_values_in_HSE06_unless_they_name_another_method": ["Some of these results are doubtful; see the notes after them."], "band_gap_eV": {"HSE06": 6.45, "PBE0": 7.23, "r2SCAN": 5.24}, "binding_energies": {"at_fixed_charge": [{"reaction": "La_Zr(0) + P_Si(+1) → La_Zr–P_Si(+1)", "binding_eV": {"HSE06": 0.26, "PBE0": 0.27, "r2SCAN": 0.25}}, {"reaction": "La_Zr(-1) + P_Si(+1) → La_Zr–P_Si(0)", "binding_eV": {"HSE06": 0.49, "PBE0": 0.49, "r2SCAN": 0.48, "r2SCAN_in_the_large_cell": 0.46}}, {"reaction": "La_Zr(-1) + P_Si(-1) → La_Zr–P_Si(-2)", "binding_eV": {"HSE06": 0.1, "PBE0": 0.1, "r2SCAN": 0.1, "r2SCAN_in_the_large_cell": 0.05}}], "by_fermi_level_in_HSE06": [{"fermi_level": "the valence band's top", "reaction": "La_Zr(+1) + P_Si(+1) + e⁻ → La_Zr–P_Si(+1)", "binding_eV": {"HSE06": 0.12}}, {"fermi_level": "mid-gap", "reaction": "La_Zr(-1) + P_Si(+1) → La_Zr–P_Si(0)", "binding_eV": {"HSE06": 0.49}}, {"fermi_level": "the host's own trapped electron's", "reaction": "La_Zr(-1) + P_Si(-3) → La_Zr–P_Si(-2) + 2 e⁻", "binding_eV": {"HSE06": -0.18}}], "between_neutral_defects_in_HSE06": {"binding_eV": {"HSE06": 5.97}, "with_their_carriers_in_the_crystal": []}, "further_apart_in_r2SCAN": {"charge": 0, "about": "Some pairings beyond nearest neighbours, on the nearest pair's kinds of site, each relaxed once at its spin, with no search. A negative energy means that it's bound more strongly.", "pairings": [{"sites_apart_Å": 4.68, "energy_above_the_nearest_pair_eV": {"r2SCAN": 0.28}}]}}, "stable_charges_in_HSE06": [1, 0, -2], "charge_transition_levels": [{"transition": "(+1/0)", "above_valence_band_eV": {"HSE06": 0.26, "PBE0": 0.63, "r2SCAN": -0.13}, "below_conduction_band_in_HSE06_eV": 6.2}, {"transition": "(0/-2)", "above_valence_band_eV": {"HSE06": 5.8, "PBE0": 6.2, "r2SCAN": 4.98, "r2SCAN_in_the_large_cell": 5.0}, "below_conduction_band_in_HSE06_eV": 0.65}], "levels_of_metastable_charges_between": [{"transition": "(0/-1)", "above_valence_band_eV": {"HSE06": 6.15, "r2SCAN": 5.26}, "below_conduction_band_in_HSE06_eV": 0.3}, {"transition": "(-1/-2)", "above_valence_band_eV": {"HSE06": 5.45, "r2SCAN": 4.7}, "below_conduction_band_in_HSE06_eV": 1.01}], "parts_alone": {"La_Zr": {"stable_charges_in_HSE06": [1, 0, -1], "charge_transition_levels": [{"transition": "(+1/0)", "above_valence_band_eV": {"HSE06": 0.15, "PBE0": 0.52, "r2SCAN": -0.11}, "below_conduction_band_in_HSE06_eV": 6.31}, {"transition": "(0/-1)", "above_valence_band_eV": {"HSE06": 0.48, "PBE0": 0.86, "r2SCAN": 0.1}, "below_conduction_band_in_HSE06_eV": 5.97}]}, "P_Si": {"stable_charges_in_HSE06": [1, -1, -3], "charge_transition_levels": [{"transition": "(+1/-1)", "above_valence_band_eV": {"HSE06": 5.6, "PBE0": 6.0, "r2SCAN": 4.79, "r2SCAN_in_the_large_cell": 4.79}, "below_conduction_band_in_HSE06_eV": 0.85}, {"transition": "(-1/-3)", "above_valence_band_eV": {"HSE06": 6.22, "PBE0": 6.62, "r2SCAN": 5.37, "r2SCAN_in_the_large_cell": 5.39}, "below_conduction_band_in_HSE06_eV": 0.23}], "levels_of_metastable_charges_between": [{"transition": "(+1/0)", "above_valence_band_eV": {"HSE06": 5.96, "PBE0": 6.35, "r2SCAN": 5.07, "r2SCAN_in_the_large_cell": 5.07}, "below_conduction_band_in_HSE06_eV": 0.5}, {"transition": "(0/-1)", "above_valence_band_eV": {"HSE06": 5.25, "PBE0": 5.65, "r2SCAN": 4.52, "r2SCAN_in_the_large_cell": 4.51}, "below_conduction_band_in_HSE06_eV": 1.2}, {"transition": "(-2/-3)", "above_valence_band_eV": {"HSE06": 5.42, "r2SCAN": 4.68}, "below_conduction_band_in_HSE06_eV": 1.04}]}}, "states": [{"method": "HSE06", "charge": 2, "stable_for_fermi_levels_eV": null, "net_spin_μB": 2, "structure": "One La lies on an 8-fold site of Zr, with 8 O at 2.29 to 2.50 Å. One P lies on a 4-fold site of Si, with 4 O at 1.53 to 1.54 Å. Those two atoms are 3.08 Å apart. Its largest moments, in μB, are 0.56 on O, 0.47 on O, 0.45 on O and 0.33 on O.", "energy_eV": {"HSE06": -2185.943}, "of_which_Kumagai_Oba_correction_eV": 0.518}, {"method": "HSE06", "charge": 1, "stable_for_fermi_levels_eV": [0.0, 0.26], "net_spin_μB": 1, "structure": "One La lies on an 8-fold site of Zr, with 8 O at 2.32 to 2.50 Å. One P lies on a 4-fold site of Si, with 4 O at 1.52 to 1.54 Å. Those two atoms are 3.09 Å apart. Its largest moments, in μB, are 0.55 on O and 0.34 on O.", "energy_eV": {"HSE06": -2186.036}, "of_which_Kumagai_Oba_correction_eV": 0.151, "nearest_atoms": ["La 0.00 -0.02 -1.55", "P 0.00 0.02 1.55", "O -1.22 -0.01 0.64", "O 1.22 0.00 0.63", "O 0.00 1.21 2.52", "O 0.01 -1.15 2.55", "O -2.29 0.03 -1.88", "O 2.29 0.01 -1.89", "O 0.01 2.28 -1.15", "O 0.00 -1.25 -3.66", "O 0.03 -2.45 -1.22", "O 0.01 1.31 -3.61", "Zr 0.00 0.04 4.50", "O -0.24 -4.82 -0.76", "O -1.17 -6.55 0.38"], "next_state_found": {"method": "HSE06", "higher_by_eV": {"HSE06": 0.19}, "net_spin_μB": 1, "structure": "One La lies on an 8-fold site of Zr, with 8 O at 2.30 to 2.49 Å. One P lies on a 4-fold site of Si, with 4 O at 1.52 to 1.54 Å. Those two atoms are 3.08 Å apart. Its largest moments, in μB, are 0.22 on O, 0.22 on O, 0.12 on O and 0.12 on O."}}, {"method": "HSE06", "charge": 0, "stable_for_fermi_levels_eV": [0.26, 5.8], "net_spin_μB": 0, "structure": "One La lies on an 8-fold site of Zr, with 8 O at 2.32 to 2.51 Å. One P lies on a 4-fold site of Si, with 4 O at 1.52 to 1.54 Å. Those two atoms are 3.09 Å apart.", "energy_eV": {"HSE06": -2185.78}, "of_which_Kumagai_Oba_correction_eV": 0, "nearest_atoms": ["La 0.00 0.00 -1.55", "P 0.00 0.00 1.55", "O 1.22 0.00 0.64", "O -1.23 0.00 0.64", "O 0.00 1.18 2.53", "O 0.00 -1.18 2.53", "O 0.01 2.29 -1.15", "O 0.00 -2.29 -1.15", "O -2.30 0.01 -1.87", "O 2.30 -0.01 -1.87", "O 0.00 1.29 -3.62", "O 0.00 -1.29 -3.62", "Zr 0.00 0.00 4.51"], "next_state_found": {"method": "HSE06", "higher_by_eV": {"HSE06": 0.05}, "net_spin_μB": 0, "structure": "One P lies on a 4-fold site of Si, with 4 O at 1.52 to 1.54 Å. One La lies on an 8-fold site of Zr, with 8 O at 2.30 to 2.47 Å. Those two atoms are 3.78 Å apart."}}, {"method": "HSE06", "charge": -1, "stable_for_fermi_levels_eV": null, "net_spin_μB": 1, "structure": "One P lies on a 4-fold site of Si, with 4 O at 1.50 to 1.54 Å. One La lies on an 8-fold site of Zr, with 8 O at 2.30 to 2.54 Å. Those two atoms are 3.09 Å apart. Its largest moments, in μB, are 0.71 on Zr.", "energy_eV": {"HSE06": -2179.629}, "of_which_Kumagai_Oba_correction_eV": 0.053}, {"method": "HSE06", "charge": -2, "stable_for_fermi_levels_eV": [5.8, 6.45], "net_spin_μB": 0, "structure": "One P lies between the sites, with 3 O at 1.56 to 1.57 Å and 1 Si at 2.30 Å. One La lies on an 8-fold site of Zr, with 8 O at 2.32 to 2.47 Å. A 4-fold site of Si is empty, 1.14 Å from the P and 3.61 Å from the La. Those two atoms are 3.72 Å apart.", "energy_eV": {"HSE06": -2174.184}, "of_which_Kumagai_Oba_correction_eV": 0.315, "nearest_atoms": ["P 0.69 -1.19 0.17", "La -0.35 2.24 -0.83", "O -0.21 -0.09 -0.48", "O 0.88 -1.10 1.72", "O -0.16 -2.40 -0.36", "O -1.64 -1.04 1.93", "Si 2.78 -1.08 -0.78", "O -2.64 2.27 -1.21", "O -0.33 4.54 -0.46", "O 1.96 2.19 -1.22", "O -1.63 2.27 1.26", "O 0.95 2.24 1.25", "O -0.33 3.55 -2.92", "O -0.36 0.98 -2.96", "O 1.76 -1.05 -2.13", "O 3.16 -2.32 0.27", "O 3.10 0.17 0.29", "Zr -0.36 -1.06 -2.49", "Zr -0.46 -1.05 3.55"], "next_state_found": {"method": "HSE06", "higher_by_eV": {"HSE06": 0.21}, "net_spin_μB": 0, "structure": "One P lies between the sites, with 3 O at 1.54 to 1.59 Å and 1 Si at 2.42 Å. One La lies on an 8-fold site of Zr, with 8 O at 2.30 to 2.51 Å. A 4-fold site of Si is empty, 1.07 Å from the P and 3.67 Å from the La. Those two atoms are 3.09 Å apart."}}], "search": {"charges_tried": [-6, -5, -4, -3, -2, -1, 0, 1, 2], "r2SCAN_relaxations_in_the_small_cell": 473, "r2SCAN_relaxations_in_the_main_cell": 51, "HSE06_relaxations": 40}, "host_crystal": {"lattice": "relaxed in r²SCAN", "primitive_cell_Å": ["3.3118 3.3118 2.9941", "-3.3118 -3.3118 2.9941", "3.3118 -3.3118 -2.9941"], "atoms_Å": ["Zr 0.0000 -1.6559 0.7485", "Zr 3.3118 -1.6559 2.2456", "Si 3.3118 -1.6559 -0.7485", "Si 0.0000 -1.6559 3.7426", "O 3.3118 -2.8747 -1.8211", "O 0.0000 -0.4371 4.8152", "O 1.2188 -1.6559 2.6700", "O 2.0930 -1.6559 0.3241", "O 0.0000 -3.7489 1.1729", "O 3.3118 0.4371 1.8211", "O -1.2188 -1.6559 2.6700", "O 4.5306 -1.6559 0.3241"], "static_permittivity_in_r2SCAN_xx_yy_zz": [12.6, 12.6, 11.9], "supercells": {"small": {"atoms": 96, "nearest_image_Å": 11.1}, "main": {"atoms": 180, "nearest_image_Å": 13.8, "matrix": [[-3, -2, -2], [2, 0, -1], [0, -1, 2]], "k_point": [0.23, -0.23, -0.25]}, "large": {"atoms": 360, "nearest_image_Å": 16}}}, "notes_on_the_results": {"notes_with_values_in_HSE06_unless_they_name_another_method": ["P_Si(-3) has more electrons than such parts usually hold, near the conduction band, so some may be the host's own.", "In HSE06 the host traps an electron by itself, 0.09 eV from the band's edge, so a further one that a defect holds no more than 0.05 eV deeper isn't counted."]}, "run_times": ["search of many r²SCAN relaxations, four at a time, in the small cell, 12 runs (96 atoms): 607 to 2,229 s each on 16 vCPUs (AMD EPYC).", "r²SCAN relaxation, in the main cell, 53 runs: 53 to 572 s each on 8 vCPUs (AMD EPYC, Intel Xeon).", "HSE06 band edges, in the primitive cell (12 atoms): 13 s on 32 vCPUs (AMD EPYC).", "r²SCAN band edges, in the primitive cell, 2 runs (12 atoms): 6 to 14 s each on 32 vCPUs (AMD EPYC).", "HSE06 relaxation, in the main cell, 41 runs: 6 to 41 s each on one H100.", "r²SCAN relaxation, in the large cell, 5 runs: 5 to 11 s each on one H100.", "PBE0 relaxation, in the main cell, 6 runs: 6 to 16 s each on one H100.", "PBE0 band edges, in the primitive cell (12 atoms): 22 s on 32 vCPUs (AMD EPYC)."]}